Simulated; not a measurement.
{"formula": "Cs2Pd2Au", "space_group": "R-3m", "property": "magnetic ground state among collinear orders", "method": {"name": "r²SCAN+rVV10", "program": "dft", "known_error": "On metals with no moment on V to Ni or in an f shell in our tests, it told rightly whether a magnet has a net moment or is an antiferromagnet in 4 of 7, gave moments to 7 of 18 that have no magnetic order, and made weak magnets' moments several times too large. Its competing phases and elements may have used any of our builds. Put on one zero, their energies agreed within 0.13 meV per atom in nine of ten, but about one magnetic run in fifty ended in another state."}, "notes": ["The values with spin–orbit coupling rest on a further run, with no atom moved and the spins started along c. All the others leave it out.", "The polarisation is averaged over about 0.1 eV."], "caution": "Some of these results are doubtful; see the notes after them.", "structure": {"cell": {"a": 4.651, "c": 32}, "sites": [["Cs", "6c", 0, 0, 0.4209], ["Pd", "6c", 0, 0, 0.3255], ["Au", "3a", 0, 0, 0]], "relaxed_in": "r²SCAN+rVV10", "starting_structure": "a calculated one from the Alexandria database"}, "values": {"magnetic_order": "ferromagnetic", "kind_of_order_is_decided_in_this_method": false, "net_moment_μB_per_formula_unit": 0.26, "magnetisation_T": 0.015, "spin_polarisation_at_fermi_level_percent": 16, "with_spin_orbit": {"net_spin_moment_μB_per_formula_unit": 0.26}, "without_it_on_the_same_k_points": {"net_spin_moment_μB_per_formula_unit": 0.26}, "list_of_orders": [{"order": "parallel spins", "energy_meV_per_magnetic_atom": -5.3}, {"order": "no moments", "energy_meV_per_magnetic_atom": 0}]}, "ground_state": {"method": "r²SCAN+rVV10", "program": "dft", "energy_above_hull_meV_per_atom": 1}, "notes_on_the_results": {"notes": ["By their coarse meshes of k-points, the list's energies can be several meV off.", "The magnetic order is undecided, since the lowest states are too close to rank with confidence. The values are for one of them. The moment lies between the atoms. DFT often gives a metal weak moments that the real one lacks, so this one's may not be real.", "No state is clearly lower than this one, of those found from seven collinear starts. The list's distances and energies, per Pd, are from rougher runs with fewer k-points, on the structure relaxed from parallel spins. With the two compared states relaxed and with the full k-points, the best other state lies 3.1 meV per Pd higher. Most of the moment lies outside the spheres of the atoms that count as magnetic, so these energies aren't couplings between those atoms' spins. One rougher run, whose opposed spins are slight within the atomic spheres, ended 1.5 meV per Pd below parallel spins, and isn't counted among the other states."]}}